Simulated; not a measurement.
{"formula": "Hf2MoSn", "space_group": "P4/mmm", "property": "plasma frequency and Fermi velocity", "method": {"name": "r²SCAN", "program": "The DFT code and BoltzTraP2 26.3.1", "known_error": "In our tests on 28 metals, its plasma frequencies missed the measured ones by 13% in the median and were mostly too high, most of all in the magnets Fe and FeSn, at 1.7 and 2.6 times the measured."}, "notes": ["BoltzTraP2 interpolated the bands from 252 irreducible k-points. The sums over the Fermi surface are at 300 K, without spin–orbit coupling. The plasma frequency is Drude's, unscreened. All electrons are taken to have one mean free path λ, which isn't calculated. Correlations that make electrons heavier are left out."], "structure": {"cell": {"a": 3.524, "c": 6.371}, "sites": [["Hf", "2g", 0, 0, 0.233], ["Mo", "1c", 0.5, 0.5, 0], ["Sn", "1d", 0.5, 0.5, 0.5]], "relaxed_in": "r²SCAN", "starting_structure": "a calculated one from the Alexandria database"}, "values": {"plasma_frequency_eV": 3.77, "rms_fermi_velocity_1e5_m_per_s": 5.28, "resistivity_times_mean_free_path_1e-16_ohm_m2": 19.8, "lowest_plasma_frequency_eV": 3.57, "highest_plasma_frequency_eV": 4.15, "resistivity_times_mean_free_path_along_best_axis_1e-16_ohm_m2": 16.6, "resistivity_times_mean_free_path_along_worst_axis_1e-16_ohm_m2": 22.0}, "ground_state": {"method": "r²SCAN", "program": "dft", "energy_above_hull_meV_per_atom": 30, "magnetic_order": "none"}, "notes_on_the_results": {"notes": ["The plasma frequency is 3.57 eV in the ab plane and 4.15 along c, with a root mean square of 3.77. On their own k-mesh, these sums have 0.39 states per eV and atom at the Fermi level.", "The resistivity times λ is 22.0 × 10⁻¹⁶ Ω m² in the ab plane and 16.6 along c, with a harmonic mean of 19.8."]}, "run_times": {"this_property": ["r²SCAN single point with band energies, 3 runs (4 atoms, 576 k-points): from 10 s (bands at 105 k-points) to 16 s (bands at 320 k-points) on 4 vCPUs (AMD EPYC), summing to 39 s.", "BoltzTraP2, band interpolation and Boltzmann transport, 2 runs (4 atoms, 6 bands): 9 s (105 irreducible k-points) and 10 s (252 irreducible k-points) on 4 vCPUs (AMD EPYC).", "Together these used 3.9 vCPU-minutes."]}}